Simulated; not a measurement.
{"formula": "DyAs", "space_group": "Fm-3m", "property": "the band gap in the modified Becke–Johnson potential, a semilocal stand-in for a hybrid", "method": {"name": "the mBJ potential, starting from the crystal as relaxed in r²SCAN", "program": "VASP 6.6.1", "run_in": "mBJ", "in_general": "Tran and Blaha's potential (2009) is made for gaps. It is self-consistent on the ground state's structure and magnetic order, without spin–orbit coupling. In our tests against measured gaps, it erred by 0.2 eV without bias for 29 common s–p semiconductors, where r²SCAN was 0.55 too low. mBJ averaged 0.7 too low for wide-gap insulators, 0.4 for empty d shells and 1.3 for copper(I). Open d shells can be far off. VASP gives the potential and its levels, and our own scripts find the band edges.", "caveats": ["The authors of mBJ fitted its two parameters to the measured band gaps of 23 solids, and this crystal may have been among them.", "Our PAW files hold the 4f electrons of Dy in the core, as those of a trivalent ion, so its 4f moments and levels are left out unless a method treats that shell by name."]}, "structure": {"cell": {"a": 5.802}, "sites": [["Dy", "4a", 0, 0, 0], ["As", "4b", 0.5, 0.5, 0.5]], "relaxed_in": "r²SCAN", "starting_structure": "a measured one from the Crystallography Open Database"}, "values": {"band_gap_in_mBJ_in_eV": 0, "excess_of_the_least_direct_gap_over_the_band_gap_in_mBJ_in_eV": null}, "notes_on_the_results": {"notes": ["Band gap in mBJ, by VASP, on the structure that r²SCAN gave: none, as the valence and conduction bands overlap, by at least 0.46 eV. The valence bands' top is at Γ, and the conduction bands' bottom at X.", "The potential's strength c, which follows from the cell's mean of |∇ρ|/ρ, is 1.20. Becke and Johnson's own potential has c = 1.", "Band gap in r²SCAN itself, by our DFT code in the ground state: none, so it is a metal."]}, "run_times": {"this_calculation": ["VASP, mBJ ground state and band-edge search (2 atoms, 432 k-points): 35 s on 16 vCPUs (AMD EPYC)."]}}